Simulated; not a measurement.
{"title": "Y dissolved in ZrB₂", "series": ["Guests in ZrB₂, on the Zr site", "Y in conducting borides, oxides and phosphides, on a metal's site"], "method": "Plane-wave PAW DFT in our DFT code, in a neutral periodic cell of the ideal crystal, of fixed size, at 0 K, with no zero-point energy or spin–orbit coupling. The learned potential PET-OMat-S 1.0 proposed starting structures, and gives none of the values. r²SCAN relaxed them with quicker settings: a 2×2×2 k-mesh, a smearing of 0.2 eV, coarser grids, larger cores for a host's late metals, and plane waves that fade out around 390 eV. r²SCAN's energies are single points at those structures, on a 5×5×5 mesh (interpolated from a coarser one) with that cutoff at 390 eV and a search for lower electronic and magnetic states, and are extrapolated from a smearing of 0.1 eV to none. PBEsol, RPBE and optB86b-vdW gave single points on the coarse mesh, with spin only where r²SCAN has moments and with those structures stretched to each one's own lattice, and take r²SCAN's correction for the mesh.", "definitions": "A solution energy is that of putting one guest atom in the crystal, and is positive where that costs energy. The guest comes from hexagonal close-packed Y. A removed host atom goes to a reservoir at either of two limits. Each is where the host meets that pure element (hexagonal close-packed Zr; α-rhombohedral B) or, if that comes first, where the other element's vacancies cost nothing. Each method has its own limits, which are named as in r²SCAN. These are outer bounds, which ignore antisites, the host's other compounds and any that the guest would form. A relaxation volume is by how much the defect would swell the crystal at a fixed shape (which the bulk modulus also assumes), from the cell's pressure. The strain energy is roughly what that swelling would take off the solution energy, and hasn't been taken off. A route's highest saddle includes the making of any vacancy, and so is its activation energy in equilibrium, along its easiest direction. Routes and sites that aren't listed aren't compared, and may be lower.", "known_errors": "These solution energies haven't been checked against measurements. In compounds, activation energies were on average 51% off the measured ones, and 9 of 10 were too high. That misses our mark for the values. In tests, a final mesh 1.6 times as dense moved 9 solution energies by 0.03 eV on average (0.9% of their size, and 0.06 eV at most). Cells of twice the size moved 15 solution energies by 0.05 eV on average (1.4% of their size, and 0.19 eV at most). VASP in our DFT code's place moved 9 solution energies by 0.01 eV on average (0.3% of their size, and 0.03 eV at most).", "doubts": ["Some of these results are doubtful; see the notes after them."], "host": {"name": "ZrB₂", "structure": "AlB₂ type", "space_group": "P6/mmm (191)", "r²SCAN lattice constants, Å": [3.168, 3.168, 3.551], "r²SCAN bulk modulus, GPa": 243, "supercell": "192 sites, at least 12.67 Å from their images", "formation energy, eV per atom": {"r²SCAN": -1.07, "PBEsol": -1.08, "RPBE": -1.0, "optB86b-vdW": -1.05}, "r²SCAN mean Bader charges, e": {"Zr": 1.65, "B": -0.83}, "r²SCAN chemical potentials, in eV from the pure elements'": {"Zr-rich": {"Zr": 0.0, "B": -1.6}, "B-rich": {"Zr": -3.2, "B": 0.0}}}, "sites": {"on the Zr site": {"solution energy, eV": {"against pure Zr": {"r²SCAN": 1.17, "PBEsol": 1.22, "RPBE": 1.22, "optB86b-vdW": 1.1}, "Zr-rich": {"r²SCAN": 1.17, "PBEsol": 1.22, "RPBE": 1.22, "optB86b-vdW": 1.1}, "B-rich": {"r²SCAN": -2.03, "PBEsol": -2.02, "RPBE": -1.77, "optB86b-vdW": -2.05}}, "agreement": "r²SCAN, PBEsol, RPBE and optB86b-vdW put its value against pure Zr from 1.10 to 1.22 eV, a spread of 10% of r²SCAN's value.", "in r²SCAN": {"guest's nearest atoms' distances, Å": {"B": [2.58, 2.58, 2.58, 2.58, 2.58, 2.58, 2.58, 2.58, 2.58, 2.58, 2.58, 2.58], "Zr": [3.17, 3.17, 3.17, 3.17, 3.17, 3.17]}, "guest's Bader charge, e": 1.55, "guest's Bader volume, Å³": 11.9, "guest's moment, μB": 0.0, "relaxation volume, Å³": 4.5, "those distances in the perfect crystal, Å": {"B": [2.55, 2.55, 2.55, 2.55, 2.55, 2.55, 2.55, 2.55, 2.55, 2.55, 2.55, 2.55], "Zr": [3.17, 3.17, 3.17, 3.17, 3.17, 3.17]}, "guest's distance from the site, Å": 0.0, "largest move of a host atom, Å": 0.03, "strain energy of the fixed cell, eV": 0.01, "atoms around the guest (x y z from it, Å)": "B 1.60 -0.92 1.80; B -1.60 -0.92 1.80; B 0.00 -1.84 1.80; B -1.60 0.92 1.80; B 1.60 -0.92 -1.80; B -1.60 0.92 -1.80; B 0.00 1.84 1.80; B 1.60 0.92 1.80; B 0.00 1.84 -1.80; B -1.60 -0.92 -1.80; B 1.60 0.92 -1.80; B 0.00 -1.84 -1.80; Zr -1.59 -2.75 0.00; Zr 1.59 2.75 0.00; Zr -3.17 0.00 0.00; Zr 1.59 -2.75 0.00; Zr -1.59 2.75 0.00; Zr 3.17 0.00 0.00"}}}, "compared": {"Zr-rich": {"each route's highest saddle over the guest on its lowest site, eV": {"by Zr vacancies": {"r²SCAN": 11.35, "PBEsol": 11.97, "RPBE": 10.95, "optB86b-vdW": 11.47}}}, "B-rich": {"each route's highest saddle over the guest on its lowest site, eV": {"by Zr vacancies": {"r²SCAN": 8.15, "PBEsol": 8.73, "RPBE": 7.97, "optB86b-vdW": 8.31}}}}, "notes_on_the_results": {"doubts": ["The route by Zr vacancies has doubts, which its own record lists."]}, "run_times": ["r²SCAN relaxation of the perfect supercell, in our DFT code (192 atoms): 78 s on 16 vCPUs (AMD EPYC).", "r²SCAN single points at the full cutoff, on the fine mesh with a search for lower electronic states, and on the coarse mesh, in our DFT code (192 atoms): 706 s on 16 vCPUs (Intel Xeon).", "single points in PBEsol, RPBE, optB86b-vdW, in our DFT code (192 atoms): 275 s on 8 vCPUs (AMD EPYC).", "relaxations of a reference crystal or molecule in each functional, in our DFT code, 8 runs (2 to 36 atoms): 6 to 49 s each on 8 vCPUs (AMD EPYC, Intel Xeon).", "a search for single sites' forms with the learned potential PET-OMat-S 1.0, which only proposes structures (192 atoms): 117 s on 4 vCPUs (AMD EPYC).", "r²SCAN relaxations of one site, in our DFT code (192 atoms): 101 s on 8 vCPUs (AMD EPYC 9755).", "r²SCAN single points at the full cutoff, on the fine mesh with a search for lower electronic states, and on the coarse mesh, in our DFT code (192 atoms): 28 s on one H100.", "single points in PBEsol, RPBE, optB86b-vdW, in our DFT code (192 atoms): 13 s on one H100."]}